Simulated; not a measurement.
{"formula": "C12H24CdN10O10", "space_group": "P-1", "property": "electric field gradients and quadrupole couplings", "method": {"name": "r²SCAN+rVV10", "program": "dft", "known_error": "In our tests on 74 crystals, 83 quadrupole couplings of various elements lay typically 10% from the measured ones, and within 25% four times in five, though small ones can be far off."}, "notes": ["The gradients are for atoms at rest. Vzz is the tensor's principal value of largest size. A coupling is the size of eQVzz/h, for the isotope's tabulated quadrupole moment Q (Stone, IAEA, INDC(NDS)-0833, 2021). A site's number counts its element's sites in the structure's order.", "Our tests had no ²H, and no ¹⁴N in a molecule. Where water or a CH₃, NH₃ or NH₄ group turns, a measured coupling is an average, and can be far smaller.", "The remaining notes are on the crystal's structure and ground state.", "In a crystal of molecules, the gap in r²SCAN+rVV10 was typically 35 to 45% narrower than by G₀W₀ in our tests."], "caution": "Some of these results are doubtful; see the notes after them.", "values": {"sites": {"Cd": {"Vzz_1e21_V_per_m2": 4.86, "asymmetry": 0.71}, "C1": {"Vzz_1e21_V_per_m2": 4.18, "asymmetry": 0.15}, "C2": {"Vzz_1e21_V_per_m2": 2.81, "asymmetry": 0.94}, "C3": {"Vzz_1e21_V_per_m2": 4.09, "asymmetry": 0.1}, "C4": {"Vzz_1e21_V_per_m2": 0.84, "asymmetry": 0.96}, "C5": {"Vzz_1e21_V_per_m2": 1.72, "asymmetry": 0.79}, "C6": {"Vzz_1e21_V_per_m2": -1.97, "asymmetry": 0.18}, "O1": {"Vzz_1e21_V_per_m2": -13.8, "asymmetry": 0.43, "isotope": "17O", "quadrupole_coupling_size_MHz": 8.52, "highest_NQR_line_MHz": 2.47}, "O2": {"Vzz_1e21_V_per_m2": -13.4, "asymmetry": 0.68, "isotope": "17O", "quadrupole_coupling_size_MHz": 8.31, "highest_NQR_line_MHz": 2.32}, "O3": {"Vzz_1e21_V_per_m2": -12.7, "asymmetry": 0.73, "isotope": "17O", "quadrupole_coupling_size_MHz": 7.85, "highest_NQR_line_MHz": 2.17}, "O4": {"Vzz_1e21_V_per_m2": -13.1, "asymmetry": 0.77, "isotope": "17O", "quadrupole_coupling_size_MHz": 8.12, "highest_NQR_line_MHz": 2.23}, "O5": {"Vzz_1e21_V_per_m2": -12.7, "asymmetry": 0.79, "isotope": "17O", "quadrupole_coupling_size_MHz": 7.83, "highest_NQR_line_MHz": 2.14}, "N1": {"Vzz_1e21_V_per_m2": -7.22, "asymmetry": 0.22, "Vzz_axis": "at 90° to its shortest bond (to C)", "isotope": "14N", "quadrupole_coupling_size_MHz": 3.57, "highest_NQR_line_MHz": 2.87}, "N2": {"Vzz_1e21_V_per_m2": -8.02, "asymmetry": 0.42, "Vzz_axis": "at 63° to its shortest bond (to N)", "isotope": "14N", "quadrupole_coupling_size_MHz": 3.96, "highest_NQR_line_MHz": 3.39}, "N3": {"Vzz_1e21_V_per_m2": -6.83, "asymmetry": 0.95, "Vzz_axis": "at 42° to its shortest bond (to C)", "isotope": "14N", "quadrupole_coupling_size_MHz": 3.38, "highest_NQR_line_MHz": 3.33}, "N4": {"Vzz_1e21_V_per_m2": -8.13, "asymmetry": 0.09, "Vzz_axis": "at 89° to its shortest bond (to C)", "isotope": "14N", "quadrupole_coupling_size_MHz": 4.02, "highest_NQR_line_MHz": 3.1}, "N5": {"Vzz_1e21_V_per_m2": -8.16, "asymmetry": 0.74, "Vzz_axis": "at 54° to its shortest bond (to N)", "isotope": "14N", "quadrupole_coupling_size_MHz": 4.03, "highest_NQR_line_MHz": 3.77}, "H1": {"Vzz_1e21_V_per_m2": 3.44, "asymmetry": 0.12, "isotope": "2H", "quadrupole_coupling_size_MHz": 0.238, "highest_NQR_line_MHz": 0.186}, "H2": {"Vzz_1e21_V_per_m2": 2.76, "asymmetry": 0.08, "isotope": "2H", "quadrupole_coupling_size_MHz": 0.191, "highest_NQR_line_MHz": 0.147}, "H3": {"Vzz_1e21_V_per_m2": 2.8, "asymmetry": 0.08, "isotope": "2H", "quadrupole_coupling_size_MHz": 0.194, "highest_NQR_line_MHz": 0.149}, "H4": {"Vzz_1e21_V_per_m2": 2.85, "asymmetry": 0.18, "isotope": "2H", "quadrupole_coupling_size_MHz": 0.197, "highest_NQR_line_MHz": 0.157}, "H5": {"Vzz_1e21_V_per_m2": 2.79, "asymmetry": 0.06, "isotope": "2H", "quadrupole_coupling_size_MHz": 0.193, "highest_NQR_line_MHz": 0.148}, "H6": {"Vzz_1e21_V_per_m2": 2.72, "asymmetry": 0.08, "isotope": "2H", "quadrupole_coupling_size_MHz": 0.188, "highest_NQR_line_MHz": 0.145}, "H7": {"Vzz_1e21_V_per_m2": 2.8, "asymmetry": 0.07, "isotope": "2H", "quadrupole_coupling_size_MHz": 0.193, "highest_NQR_line_MHz": 0.149}, "H8": {"Vzz_1e21_V_per_m2": 3.13, "asymmetry": 0.14, "isotope": "2H", "quadrupole_coupling_size_MHz": 0.216, "highest_NQR_line_MHz": 0.17}, "H9": {"Vzz_1e21_V_per_m2": 3.53, "asymmetry": 0.13, "isotope": "2H", "quadrupole_coupling_size_MHz": 0.244, "highest_NQR_line_MHz": 0.191}, "H10": {"Vzz_1e21_V_per_m2": 3.15, "asymmetry": 0.14, "isotope": "2H", "quadrupole_coupling_size_MHz": 0.218, "highest_NQR_line_MHz": 0.171}, "H11": {"Vzz_1e21_V_per_m2": 3.6, "asymmetry": 0.13, "isotope": "2H", "quadrupole_coupling_size_MHz": 0.249, "highest_NQR_line_MHz": 0.195}, "H12": {"Vzz_1e21_V_per_m2": 2.75, "asymmetry": 0.06, "isotope": "2H", "quadrupole_coupling_size_MHz": 0.19, "highest_NQR_line_MHz": 0.146}}}, "structure": {"cell": {"a": 7.64, "b": 7.522, "c": 9.725, "alpha": 77.33, "beta": 82.2, "gamma": 66.24}, "sites": [["Cd", "1a", 0, 0, 0], ["C", "2i", 0.1181, 0.5218, 0.7581], ["C", "2i", 0.2135, 0.524, 0.5084], ["C", "2i", 0.2864, 0.0026, 0.3708], ["C", "2i", 0.354, 0.4282, 0.4081], ["C", "2i", 0.416, 0.2611, 0.6906], ["C", "2i", 0.4881, 0.7416, 0.5502], ["O", "2i", 0.068, 0.6749, 0.4825], ["O", "2i", 0.0788, 0.092, 0.7652], ["O", "2i", 0.2216, 0.6896, 0.0101], ["O", "2i", 0.2316, 0.0992, 0.0465], ["O", "2i", 0.446, 0.1905, 0.8165], ["N", "2i", 0.2559, 0.4306, 0.6483], ["N", "2i", 0.3681, 0.4713, 0.2652], ["N", "2i", 0.3815, 0.7999, 0.6648], ["N", "2i", 0.4571, 0.8266, 0.4118], ["N", "2i", 0.4742, 0.6662, 0.7755], ["H", "2i", 0.006, 0.1889, 0.6874], ["H", "2i", -0.0082, 0.4867, 0.7648], ["H", "2i", 0.0764, 0.6809, 0.7302], ["H", "2i", 0.185, -0.0108, 0.7209], ["H", "2i", 0.1851, 0.4685, 0.8584], ["H", "2i", 0.1852, 0.9641, 0.3269], ["H", "2i", 0.2195, 0.0657, 0.464], ["H", "2i", 0.2719, 0.6224, 0.1041], ["H", "2i", 0.2905, 0.1466, 0.9583], ["H", "2i", 0.3302, 0.6718, 0.9396], ["H", "2i", 0.3383, 0.9941, 0.0973], ["H", "2i", 0.3262, 0.1091, 0.2922]], "relaxed_in": "r²SCAN+rVV10", "starting_structure": "a measured one from the Crystallography Open Database"}, "ground_state": {"method": "r²SCAN+rVV10", "program": "dft", "energy_above_hull_meV_per_atom": 164, "magnetic_order": "none"}, "notes_on_the_results": {"notes": ["By Löwdin's projections, N2's p orbital along the axis of Vzz holds 1.51 electrons, and the two across it 1.13 each on average; N4's p orbital along the axis of Vzz holds 1.55 electrons, and the two across it 1.19 each on average; N5's p orbital along the axis of Vzz holds 1.45 electrons, and the two across it 1.08 each on average. These counts move charge from anions to cations, so they compare only between sites with like neighbours, and to about 0.03 electron. In our tests such counts followed large changes of a gradient, but not always those of about 10%.", "Where the asymmetry is near 1, Vzz's sign and axis say little.", "The remaining notes are on the crystal's structure and ground state.", "Its volume ends 5% smaller than in the measured structure from which it began. The calculation leaves out thermal and zero-point expansion."]}, "run_times": {"this_property": ["r²SCAN+rVV10 single point with electric field gradients (57 atoms, 80 k-points): 38 s on 16 vCPUs (AMD EPYC).", "r²SCAN+rVV10 single point (57 atoms, 80 k-points): 31 s on 16 vCPUs (AMD EPYC).", "Together these used 18 vCPU-minutes."]}}